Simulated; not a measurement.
{"formula": "Sn2IF3", "space_group": "C222_1", "property": "lattice thermal conductivity", "of": {"temperature_K": 300}, "method": {"name": "the phonons' Boltzmann equation with three-phonon, four-phonon and isotope scattering, and wave-like tunnelling between branches, on forces from r²SCAN", "program": "The DFT code, phono3py 4.13 and FourPhonon 1.3, with our own scripts for the force constants", "known_error": "In our tests near 300 K, some in PBEsol, crystals that were too anharmonic for this method or had imaginary modes came out at 0.3 to 4 times the measured value."}, "notes": ["The crystal is taken as perfectly ordered, and any mixing of its elements on one kind of site, as in a solid solution, would usually lower the conductivity, and greatly if their masses differ widely.", "An element's sites are numbered in the order in which the structure lists them.", "Wavevectors q are in the reciprocal axes of the conventional cell.", "The values leave out spin–orbit coupling.", "The remaining notes are on the crystal's structure and ground state.", "The gap of a halide in r²SCAN is typically 25 to 35% too narrow, by our tests.", "With spin–orbit coupling a gap in r²SCAN is usually too narrow, so it needn't be nearer the real one than the gap without."], "caution": "Some of these results are doubtful; see the notes after them.", "structure": {"cell": {"a": 4.418, "b": 14.121, "c": 9.008}, "sites": [["Sn", "8c", 0.0528, 0.141, 0.0382], ["I", "4b", 0, 0.4989, 0.25], ["F", "4b", 0, 0.2068, 0.25], ["F", "8c", -0.0079, 0.2884, 0.9591]], "relaxed_in": "r²SCAN", "starting_structure": "a calculated one from the Materials Project"}, "values": {"conductivity_W_per_m_K": null}, "ground_state": {"method": "r²SCAN", "program": "dft", "energy_above_hull_meV_per_atom": 0, "magnetic_order": "none"}, "notes_on_the_results": {"notes": ["The conductivity isn't settled, since at 300 K the calculated widths of its phonons are on average 12.4% of their frequencies, and we trust this perturbation theory only up to 8%. The fitted force constants give no imaginary phonon.", "The solution itself came to 0.47 W/(m K), as a mean over directions. That and the figures below may be far off, and count as no values. In our tests, crystals that were too anharmonic mostly came out at 0.4 to 0.9 times their measured conductivities, but CuI at 4 times. The force constants were fitted to the forces in 118 randomly displaced supercells, with Born charges found by perturbation theory with r²SCAN.", "By direction, the solution came to 0.61 W/(m K) along a, 0.32 along b and 0.47 along c.", "The heat capacity is 1.64 MJ/(m³ K). In displacements as large as classical thermal motion's, the cubic forces are 23% of the harmonic ones. The strongest bonds set that figure, which says little of a loosely held atom. Over all the modes, most of which carry little heat, the phonons' widths are on average 12.4% of their frequencies. Four-phonon collisions make 25% of the scattering of those that carry the heat.", "Half of the heat is carried by phonons below 32 cm⁻¹, and nine tenths below 224, in a spectrum that reaches 439. Half is carried by free paths of over 1.8 nm, in modes that hold 3.2% of the heat capacity. Half is carried by phonons that are faster than 1.2 km/s, and half by those that live longer than 1.9 ps. These medians follow whichever modes still carry the heat, so more scattering can raise them.", "By frequency, in steps of 50 cm⁻¹ from zero, the shares of the heat are 68, 11, 6, 5, 3, 2 and 2%, with 4% above 350. By branch, counted from the lowest at each wavevector, the first 6 carry 18, 15, 19, 8, 6 and 2%, and the other 30 together 32%.", "These are the 8 modes with the largest shares of the heat on this mesh of 910 wavevectors, each with its number of equivalent wavevectors, its frequency, speed and lifetime, and their joint share: branch 3 at q = (0, 0, 1/7), ×2, 13 cm⁻¹, 2.4 km/s, 24 ps, 3.7%; branch 3 at q = (0, 1/5, 0), ×2, 9 cm⁻¹, 1.8 km/s, 40 ps, 2.8%; branch 3 at q = (0, 1/5, 1/7), ×4, 17 cm⁻¹, 2.3 km/s, 9.1 ps, 1.9%; branch 1 at q = (0, 1/5, 1/7), ×4, 8 cm⁻¹, 1.2 km/s, 30 ps, 1.7%; branch 2 at q = (0, 0, 1/7), ×2, 8 cm⁻¹, 1.5 km/s, 20 ps, 1.2%; branch 1 at q = (0, 0, 1/7), ×2, 7 cm⁻¹, 1.4 km/s, 21 ps, 1.0%; branch 2 at q = (1/13, 0, 0), ×2, 9 cm⁻¹, 1.5 km/s, 15 ps, 0.9%; branch 2 at q = (1/13, 1/5, 0), ×4, 11 cm⁻¹, 1.4 km/s, 9.8 ps, 0.9%. The modes nearest Γ also stand for the longer waves that the mesh misses, so their shares, and those of the lowest frequencies, depend on the mesh. The four-phonon rates are sampled at random, so the lifetime and share of a mode that is scattered mostly that way can be far off.", "It would be 23% higher without four-phonon scattering, the same with one isotope of each element, and 1% lower by relaxation times, which treat every collision as resisting the flow. Tunnelling between modes gives 48% of it, or 0.22 W/(m K), which is left out of the shares of the heat above. Our own correction for the longest sound waves, which phono3py's mesh samples poorly, gives 4% of the conductivity. In grains of 100 nm, whose walls scatter every phonon, it is 0.45 W/(m K), or 96% as much. That includes 0.23 W/(m K) of tunnelling, which was calculated again with the walls' scattering added to the modes' widths. Of the heat in those grains, tunnelling aside, half is carried below 34 cm⁻¹ and nine tenths below 235, and the lowest three branches carry 48%. With tunnelling, the conductivity within such a grain is 0.60 W/(m K) along a, 0.31 along b and 0.44 along c. Tunnelling isn't calculated again for the mean values without four-phonon scattering and with one isotope of each element, but is held at 0.22 W/(m K).", "By the fitted force constants, the lowest optical mode at Γ is 23 cm⁻¹, moving the atoms mostly along b, with 81% of its kinetic energy on Sn and 15% on F (14% on F2); and the lowest mode of the waves that double the cell, at q = (0, 0, 1/2), is 20 cm⁻¹, moving the atoms mostly along b, with 67% of its kinetic energy on Sn, 21% on I and 12% on F (10% on F2). Under 40 cm⁻¹ the fit can be off by tens of cm⁻¹, and can hide a weak instability. A mode can be low because its atoms are heavy, so these shares needn't show which atom is held most loosely.", "At 300 K its phonons are strongly damped. Heat then also shifts their frequencies, which is left out, and can change the value by a third or more.", "Its harmonic spectrum, by frozen waves, leaves it unsettled whether any mode is imaginary."]}, "run_times": {"this_property": ["Drawing of randomly displaced supercells: 1 s on 4 vCPUs (AMD EPYC).", "r²SCAN single point, 48 runs: from 7 s (60 atoms, 3 k-points) to 17 s (60 atoms, 2×2×2 k-mesh) on 16 vCPUs, summing to 9.0 min.", "r²SCAN single point, 74 runs: from 7 s (36 atoms, 3 k-points) to 49 s (36 atoms, 2×2×2 k-mesh) on 4 vCPUs, summing to 23 min.", "r²SCAN DFPT permittivity and Born charges with their ground state (12 atoms, 45 k-points, further k-points of its own for the field's response): 15 s on 16 vCPUs (AMD EPYC).", "phono3py and FourPhonon, phonon Boltzmann transport with three-phonon scattering and randomly sampled four-phonon processes, after a fit of force constants to given forces (12 atoms, 910 three-phonon q-points): 5.7 min on 16 vCPUs (AMD EPYC).", "Together these used 5.5 vCPU-hours."]}}